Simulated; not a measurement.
{"formula": "BiZn2ScO6", "space_group": "R3", "property": "Bader charges", "method": {"name": "r²SCAN, with Bader's analysis of the density", "program": "our DFT code", "known_error": "In our tests on over 100 crystals, our DFT code's and VASP's mean charges of an element differed by 0.01 e in the median, and by about 0.3 e at most, in perchlorates, where our DFT code's match a calculation with all the electrons."}, "notes": ["A Bader charge is not an oxidation state: in a salt it's usually smaller, and in an alloy it also counts how the atoms share the space.", "Our own script averages the atoms' charges, and gives any maximum of the density on a bond between two like atoms of a non-metal or metalloid to those atoms.", "The values leave out spin–orbit coupling.", "The remaining notes are on the crystal's structure and ground state.", "The gap of an oxide of Zn, Cd, In or tetravalent Sn in r²SCAN is often half the real one."], "structure": {"cell": {"a": 5.319, "c": 14.277}, "sites": [["Bi", "3a", 0, 0, 0], ["Zn", "3a", 0, 0, 0.2152], ["Zn", "3a", 0, 0, 0.7145], ["Sc", "3a", 0, 0, 0.497], ["O", "9b", 0.0047, 0.3064, 0.5977], ["O", "9b", 0.0034, 0.6976, 0.0974]], "relaxed_in": "r²SCAN", "starting_structure": "a calculated one from the Alexandria database"}, "values": {"mean_charges_e": {"Bi": 2.61, "Zn": 1.35, "Sc": 2.14, "O": -1.24}, "mean_basin_volumes_Å3": {"Bi": 12.5, "Zn": 9.4, "Sc": 8.4, "O": 12.8}}, "ground_state": {"method": "r²SCAN", "program": "our DFT code", "energy_above_hull_meV_per_atom": 32, "magnetic_order": "none"}, "run_times": {"this_property": ["Our DFT code, r²SCAN single point with Bader charges (10 atoms, 7×7×7 k-mesh): 19 s on 4 vCPUs (AMD EPYC)."]}}